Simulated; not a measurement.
{"formula": "CrN", "space_group": "Fm-3m", "property": "the optical frequencies, with the atoms that move in each", "method": {"name": "lattice dynamics at Γ, starting from the crystal as relaxed in r²SCANh", "program": "our DFT code", "run_in": "r²SCANh", "as_run": ["Our DFT code calculated the vibrations at Γ from displacements in r²SCANh, for the relaxed crystal, in its magnetic order and averaged over that order's domains. The force constants come from a coarser k-mesh than usual, on which soft polar vibrations come out too soft."], "in_general": "The harmonic frequencies at the zone centre of the primitive cell are calculated in the ground state's own method and magnetic order, for a metal or an insulator. They leave out the longitudinal shift, anharmonicity and the rest of the zone, so they can't show that a crystal is stable. Against 15 or more crystals' measurements, r²SCAN's and HSE06's highest frequency was typically 2 or 3% off, more if soft. Our DFT code gives the force constants, or VASP the forces on displaced atoms, from which our own scripts take them. The scripts impose the crystal's symmetry and the acoustic sum rule, and find the modes."}, "notes": ["Our DFT code calculated the vibrations at Γ from displacements in r²SCANh, for the relaxed crystal, in its magnetic order and averaged over that order's domains. The force constants come from a coarser k-mesh than usual, on which soft polar vibrations come out too soft."], "structure": {"cell": {"a": 4.146}, "sites": [["Cr", "4a", 0, 0, 0], ["N", "4b", 0.5, 0.5, 0.5]], "relaxed_in": "r²SCANh", "starting_structure": "a measured one from the Crystallography Open Database"}, "values": {"lowest_optical_vibration_at_Γ_in_cm⁻¹": 397, "highest_vibration_at_Γ_without_the_longitudinal_shift_in_cm⁻¹": 397}, "notes_on_the_results": {"notes": ["Optical vibrations at Γ in cm⁻¹: 397 (×3). Its kinetic energy is 79% N and 21% Cr. In a polar crystal these are the transverse frequencies.", "Each element's frequency in cm⁻¹, if one of its atoms moved in every primitive cell, all in step, with the other atoms held, as a root mean square over sites and directions: Cr 183 and N 352. That leaves out the forces between an atom and its own copies, the nearest 2.9 Å away, so an atom that moved alone could be far faster. The root mean square of all the frequencies at Γ, with the three acoustic ones as zero, is 281 cm⁻¹."]}, "run_times": {"this_calculation": ["Our DFT code, r²SCANh finite-difference Γ-point phonons with their ground state (8 atoms, 64 k-points, spin-polarised): 5.1 min on 16 vCPUs (Intel Xeon)."]}}